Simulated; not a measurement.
{"formula": "Cs2U3(HPO3)4(PO4)2", "space_group": "C2/m", "property": "dielectric response", "method": {"name": "r²SCAN+U (U = 1 eV on uranium) finite displacements for the vibrations and the Born charges, by forces and Berry phases, and HSE06 perturbation theory for the electronic permittivity, at 0 K, in its magnetic order", "program": "dft", "known_error": "In our tests of this method on magnetic insulators in which HSE06 gave a value, most of them with a U, the electronic permittivity was typically 5% from the measured one (12 crystals, whose mean errors reached 10%), and the static one typically 7% (15, many measured at room temperature, whose mean errors reached 21%), but no tested crystal was molecular or hydrogen-bonded."}, "notes": ["Perturbation theory here doesn't take r²SCAN with spin, so the electronic permittivity is HSE06's, on the same structure.", "The indices and the reflectance, at normal incidence, hold well below the gap and above the vibrations, and the polarisability is by Clausius and Mossotti's relation. A single permittivity is a mean over directions, and the single index and the reflectance follow from the mean electronic permittivity. The principal indices are listed lowest first, and the birefringence is their spread.", "Tensors have x along a and y in the plane of a and b, and a Born tensor is that of the atom at its site's listed position, with a row for each direction of the field. An element's sites are numbered in the structure's order.", "The listed frequencies are harmonic, at Γ and transverse, with each degenerate set given once, and a negative one is imaginary. Stability away from Γ wasn't calculated.", "The values leave out spin–orbit coupling.", "The remaining notes are on the crystal's structure and ground state.", "The ground state's moments on uranium are the spins alone, without the orbital moments that spin–orbit coupling brings. The real moments on uranium, and their order, may be quite different, or they may vanish.", "In our tests on UO₂, CeO₂ and CeF₃, the gap in r²SCAN+U was about 1 to 3 eV too narrow (against the measured gaps in Chen and Kaltsoyannis, J. Phys. Chem. C 126, 11426, 2022; Lukens et al., Chemical Science, 2023; and Itoh et al., Journal of Luminescence, 2009).", "With spin–orbit coupling a gap in r²SCAN+U is usually too narrow, so it needn't be nearer the real one than the gap without.", "r²SCAN+U can choose the wrong magnetic order, or give one to a crystal that really has none."], "caution": "Some of these results are doubtful; see the notes after them.", "values": {"static_permittivity": null, "electronic_permittivity": 2.73, "ionic_permittivity": null, "refractive_index": 1.65, "principal_refractive_indices": [1.604, 1.664, 1.685], "birefringence": 0.081, "reflectance_below_the_gap": 0.06, "electronic_polarisability_Å3_per_formula_unit": 48.1, "static_permittivity_tensor": null, "electronic_permittivity_tensor": [[2.76, 0, -0.05], [0, 2.84, 0], [-0.05, 0, 2.59]], "born_charges_e": [{"site": "Cs", "mean": 1.36, "tensor": [[1.2, 0, 0.08], [0, 1.3, 0], [0.07, 0, 1.57]]}, {"site": "U1", "mean": 5.58, "tensor": [[5.6, 0, 0.62], [0, 5.57, 0], [-0.36, 0, 5.56]]}, {"site": "U2", "mean": 5.25, "tensor": [[5.59, 0, -0.34], [0, 5.96, 0], [-0.21, 0, 4.19]]}, {"site": "H1", "mean": -0.3, "tensor": [[-0.32, 0, -0.01], [0, -0.28, 0], [-0.03, 0, -0.31]]}, {"site": "H2", "mean": -0.31, "tensor": [[-0.28, 0, 0.02], [0, -0.31, 0], [0, 0, -0.33]]}, {"site": "P1", "mean": 3.64, "tensor": [[3.61, 0, 1.06], [0, 4.04, 0], [1.27, 0, 3.27]]}, {"site": "P2", "mean": 3.28, "tensor": [[3.27, 0, -0.78], [0, 4.25, 0], [-0.29, 0, 2.32]]}, {"site": "P3", "mean": 3.54, "tensor": [[3.74, 0, -1.01], [0, 4.35, 0], [-1.17, 0, 2.54]]}, {"site": "O1", "mean": -2.15, "tensor": [[-1.91, 0, -1.74], [0, -0.99, 0], [-1.27, 0, -3.54]]}, {"site": "O2", "mean": -1.62, "tensor": [[-1.78, 0, 0.4], [0, -1.51, 0], [0.19, 0, -1.59]]}, {"site": "O3", "mean": -1.63, "tensor": [[-2.0, 0, 0.4], [0, -1.3, 0], [0.12, 0, -1.59]]}, {"site": "O4", "mean": -1.95, "tensor": [[-3.06, 0, 0.94], [0, -1.2, 0], [1.12, 0, -1.58]]}, {"site": "O5", "mean": -2.07, "tensor": [[-1.91, -1.12, 0.66], [-1.17, -2.94, 1.01], [0.65, 0.87, -1.37]]}, {"site": "O6", "mean": -1.99, "tensor": [[-2.08, -1.23, -0.39], [-1.37, -2.77, -0.51], [-0.51, -0.59, -1.13]]}, {"site": "O7", "mean": -1.88, "tensor": [[-1.45, 0.75, 0.06], [0.9, -2.84, 0.32], [0.05, 0.16, -1.37]]}], "infrared_active_frequencies_cm-1": [-10, 43, 52, 59, 67, 68, 81, 86, 110, 120, 128, 133, 146, 160, 179, 185, 189, 201, 215, 216, 239, 255, 264, 275, 403, 441, 448, 468, 483, 484, 525, 550, 573, 584, 614, 936, 971, 986, 996, 1011, 1019, 1021, 1027, 1027, 1036, 1052, 1067, 1083, 1153, 2447, 2470], "permittivity_that_each_adds": null, "other_optical_frequencies_cm-1": [27, 36, 37, 57, 59, 63, 76, 90, 107, 113, 122, 125, 164, 165, 180, 187, 187, 192, 192, 224, 229, 254, 260, 310, 422, 442, 449, 458, 468, 477, 548, 550, 553, 585, 640, 936, 954, 975, 982, 1016, 1020, 1020, 1023, 1026, 1050, 1067, 1069, 1074, 1202, 2448, 2474], "highest_polar_longitudinal_frequency_cm-1": 2472}, "structure": {"cell": {"a": 25.889, "b": 5.639, "c": 7.663, "beta": 99.49}, "sites": [["Cs", "4i", 0.1697, 0, 0.079], ["U", "2a", 0, 0, 0], ["U", "4i", 0.3206, 0, 0.4257], ["H", "4i", 0.0561, 0, 0.5854], ["H", "4i", 0.4632, 0, 0.345], ["P", "4i", 0.0853, 0, 0.4467], ["P", "4i", 0.2438, 0, 0.6875], ["P", "4i", 0.4314, 0, 0.178], ["O", "4i", 0.0453, 0, 0.2752], ["O", "4i", 0.2296, 0, 0.4837], ["O", "4i", 0.3038, 0, 0.7267], ["O", "4i", 0.3747, 0, 0.2021], ["O", "8j", 0.0541, 0.2762, 0.9174], ["O", "8j", 0.1181, 0.2247, 0.4622], ["O", "8j", 0.2201, 0.2213, 0.7636]], "relaxed_in": "r²SCAN+U (U = 1 eV on uranium)", "starting_structure": "a measured one from the Crystallography Open Database"}, "ground_state": {"method": "r²SCAN+U", "program": "dft", "energy_above_hull_meV_per_atom": 0, "magnetic_order": "ferromagnetic", "kind_of_order_is_decided_in_this_method": false}, "notes_on_the_results": {"notes": ["The static permittivity is too unsure to count as a result. A polar vibration, at 10i cm⁻¹, is too near zero to tell whether the crystal would distort, since for such a vibration a real frequency under 30 cm⁻¹ can't be told from an imaginary one. From the electrons and the real vibrations alone, the static permittivity would be 9.27 along b, and from 6.49 to 7.53 in the plane of a and c, with a mean of 7.76. That leaves out a polar vibration that came out imaginary or at zero, so a real crystal's value may be far higher for a field along that vibration's dipole.", "The lowest optical vibration's kinetic energy is 73% O, 11% U and 11% P, and the highest one's 97% H.", "By site, the lowest vibration's kinetic energy is 43% O2, 23% O7 and 11% U2.", "The structure's symmetry forbids piezoelectricity.", "A comparison in PBEsol, with a U of 4 eV on uranium, on the crystal relaxed again, gave no result. The electrons, or their response, did not reach self-consistency. That relaxation, and any run in PBEsol with phonons or Berry phases, count in this record's times, but not in its values.", "The remaining notes are on the crystal's structure and ground state.", "The magnetic order is undecided, since the lowest states are too close to rank with confidence."]}, "run_times": {"this_property": ["r²SCAN+U finite-difference Γ-point phonons with their ground state (35 atoms, 36 k-points, spin-polarised): 2.3 h on 16 vCPUs (Intel Xeon).", "r²SCAN+U single point with Berry-phase polarisation, 65 runs (35 atoms, 100 k-points, spin-polarised): 4.0 to 18 min each on 16 vCPUs, summing to 11 h.", "HSE06 single point (35 atoms, 15 k-points, spin-polarised): 14 min on 16 vCPUs (Intel Xeon).", "HSE06 DFPT permittivity and Born charges with their ground state (35 atoms, 15 k-points, spin-polarised): 86 min on 32 vCPUs (Intel Xeon).", "PBEsol+U single point, 3 runs (35 atoms, spin-polarised): from 21 s (25 k-points) to 2.4 min (80 k-points) on 16 vCPUs (Intel Xeon), summing to 3.4 min.", "PBEsol+U search for the lowest filling of the orbitals (35 atoms, 6 k-points, spin-polarised, light settings): 7.0 min on 4 vCPUs (Intel Xeon).", "PBEsol+U relaxation (35 atoms, 25 k-points, spin-polarised, 13 steps): 6.9 min on 16 vCPUs (Intel Xeon).", "PBEsol+U single point with band energies, 2 runs (35 atoms, 80 k-points, spin-polarised): 57 s (bands at 55 k-points) and 84 s (bands at 27 k-points) on 16 vCPUs.", "PBEsol+U DFPT Γ-point phonons, permittivity and Born charges with their ground state, with its SCF unconverged, 2 runs (35 atoms, 25 k-points, spin-polarised): 30 to 49 min each on 16 vCPUs (Intel Xeon).", "Together these used 289 vCPU-hours."]}}